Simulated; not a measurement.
{"formula": "V2O2(CN2)", "space_group": "P-3m1", "property": "electric field gradients and quadrupole couplings", "method": {"name": "r²SCAN", "program": "dft", "known_error": "In our tests on 74 crystals, none a known magnet or with a U, 83 quadrupole couplings lay typically 10% from the measured ones, but small ones can be far off, and in four salts with nearly degenerate d orbitals Fe's Mössbauer splittings were mostly 1.6 to 3 times too large."}, "notes": ["The gradients are for atoms at rest. Vzz is the tensor's principal value of largest size. A coupling is the size of eQVzz/h, for the isotope's tabulated quadrupole moment Q (Stone, IAEA, INDC(NDS)-0833, 2021).", "The gradients are those of the magnetic state, whose order, uneven filling of the orbitals or slight distortion can give a site a gradient or an asymmetry that the structure's symmetry forbids. Where it makes a site's atoms differ, the largest is given. An NQR line leaves out the hyperfine field of that order, which would split it.", "The remaining notes are on the crystal's structure and ground state.", "r²SCAN can choose the wrong magnetic order, or give one to a crystal that really has none."], "caution": "The crystal's structure or ground state is in some doubt; see the notes after the results.", "structure": {"cell": {"a": 3.264, "c": 7.698}, "sites": [["V", "2d", "1/3", "2/3", 0.3273], ["C", "1a", 0, 0, 0], ["O", "2d", "1/3", "2/3", 0.597], ["N", "2c", 0, 0, 0.159]], "relaxed_in": "r²SCAN", "starting_structure": "a calculated one from the Alexandria database"}, "values": {"sites": {"V": {"Vzz_1e21_V_per_m2": 3.29, "asymmetry": 0.0, "Vzz_axis": "along c (towards a neighbouring O)", "isotope": "51V", "quadrupole_coupling_size_MHz": 4.14, "highest_NQR_line_MHz": 0.886}, "C": {"Vzz_1e21_V_per_m2": -3.96, "asymmetry": 0.0}, "O": {"Vzz_1e21_V_per_m2": -1.51, "asymmetry": 0.0, "isotope": "17O", "quadrupole_coupling_size_MHz": 0.936, "highest_NQR_line_MHz": 0.281}, "N": {"Vzz_1e21_V_per_m2": 1.72, "asymmetry": 0.0, "isotope": "14N", "quadrupole_coupling_size_MHz": 0.848, "highest_NQR_line_MHz": 0.636}}}, "ground_state": {"method": "r²SCAN", "program": "dft", "energy_above_hull_meV_per_atom": 124, "magnetic_order": "ferromagnetic"}, "notes_on_the_results": {"notes": ["By Löwdin's projections, V's d orbitals hold 3.33 electrons, and dxy + dx²−y² − (dxz + dyz)/2 − dz² is +0.08, with z along the axis of Vzz. These counts move charge from anions to cations, so they compare only between sites with like neighbours, and to about 0.03 electron. A positive imbalance makes Vzz more positive, but uneven p orbitals, which aren't counted, often outweigh it.", "The remaining notes are on the crystal's structure and ground state.", "Without a U, the gap in r²SCAN of a compound with moments on an open d shell can be several times too narrow."]}, "run_times": {"this_property": ["r²SCAN single point with electric field gradients (7 atoms, 576 k-points, spin-polarised): 15 s on 4 vCPUs (AMD EPYC).", "r²SCAN single point (7 atoms, 576 k-points, spin-polarised): 15 s on 4 vCPUs (AMD EPYC).", "Together these used 2.0 vCPU-minutes."]}}